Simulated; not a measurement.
{"formula": "MgAg14Au", "space_group": "Amm2", "property": "Bader charges", "method": {"name": "r²SCAN, with Bader's analysis of the density", "program": "our DFT code", "known_error": "In our tests on over 100 crystals, our DFT code's and VASP's mean charges of an element differed by 0.01 e in the median, and by about 0.3 e at most, in perchlorates, where our DFT code's match a calculation with all the electrons."}, "notes": ["Sites are numbered by element in the order of the structure's list, and are given only where an element's atoms differ by 0.05 e or more.", "A Bader charge is not an oxidation state: in a salt it's usually smaller, and in an alloy it also counts how the atoms share the space.", "Our own script averages the atoms' charges, and gives any maximum of the density on a bond between two like atoms of a non-metal or metalloid to those atoms.", "Electrons between the atoms, as in an electride, count as an atom's unless the density has a maximum there.", "The values leave out spin–orbit coupling."], "values": {"mean_charges_e": {"Mg": 1.57, "Ag": -0.06, "Au": -0.68}, "charges_of_unlike_sites_e": {"Ag1": 0.0, "Ag2": -0.02, "Ag3": 0.03, "Ag4": -0.12, "Ag5": -0.18, "Ag6": 0.0, "Ag7": -0.09}, "mean_basin_volumes_Å3": {"Mg": 6.2, "Ag": 17.8, "Au": 22.2}}, "structure": {"cell": {"a": 9.53, "b": 5.773, "c": 10.08}, "sites": [["Mg", "2a", 0, 0, 0], ["Ag", "2b", 0.5, 0, 0.1675], ["Ag", "2b", 0.5, 0, 0.6673], ["Ag", "4c", 0.2496, 0, 0.3333], ["Ag", "4c", 0.2515, 0, 0.8338], ["Ag", "4d", 0, 0.249, 0.7505], ["Ag", "4e", 0.5, 0.2497, 0.4177], ["Ag", "8f", 0.2501, 0.2492, 0.0836], ["Au", "2a", 0, 0, 0.5009]], "relaxed_in": "r²SCAN", "starting_structure": "a calculated one from the Alexandria database"}, "ground_state": {"method": "r²SCAN", "program": "our DFT code", "energy_above_hull_meV_per_atom": 26, "magnetic_order": "none"}, "run_times": {"this_property": ["Our DFT code, r²SCAN single point with Bader charges (16 atoms, 768 k-points): 37 s on 16 vCPUs (AMD EPYC)."]}}